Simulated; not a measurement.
{"formula": "YCo2SiB", "space_group": "I4mm", "property": "plasma frequency and Fermi velocity", "method": {"name": "r²SCAN", "program": "The DFT code and BoltzTraP2 26.3.1", "known_error": "In our tests on 28 metals, its plasma frequencies missed the measured ones by 13% in the median and were mostly too high, most of all in the magnets Fe and FeSn, at 1.7 and 2.6 times the measured."}, "notes": ["BoltzTraP2 interpolated the bands from 264 irreducible k-points. The sums over the Fermi surface are at 300 K, without spin–orbit coupling. The plasma frequency is Drude's, unscreened. All electrons are taken to have one mean free path λ, which isn't calculated. Correlations that make electrons heavier are left out.", "The remaining notes are on the crystal's structure and ground state.", "r²SCAN puts the magnetic metals Cr, Fe and Co too low in energy beside many of their compounds, so one that has been made can seem unstable, most of all where that element is among its competing phases."], "values": {"plasma_frequency_eV": 4.75, "rms_fermi_velocity_1e5_m_per_s": 5.29, "resistivity_times_mean_free_path_1e-16_ohm_m2": 12.0, "lowest_plasma_frequency_eV": 3.85, "highest_plasma_frequency_eV": 6.18, "resistivity_times_mean_free_path_along_best_axis_1e-16_ohm_m2": 7.36, "resistivity_times_mean_free_path_along_worst_axis_1e-16_ohm_m2": 17.7}, "structure": {"cell": {"a": 3.706, "c": 9.368}, "sites": [["Y", "2a", 0, 0, 0], ["Co", "4b", 0, 0.5, 0.2316], ["Si", "2a", 0, 0, 0.3635], ["B", "2a", 0, 0, 0.6315]], "relaxed_in": "r²SCAN", "starting_structure": "a calculated one from the Open Quantum Materials Database"}, "ground_state": {"method": "r²SCAN", "program": "dft", "energy_above_hull_meV_per_atom": 72, "magnetic_order": "none"}, "notes_on_the_results": {"notes": ["The plasma frequency is 3.85 eV in the ab plane and 6.18 along c, with a root mean square of 4.75. On their own k-mesh, these sums have 0.40 states per eV and atom at the Fermi level.", "The resistivity times λ is 17.7 × 10⁻¹⁶ Ω m² in the ab plane and 7.36 along c, with a harmonic mean of 12.0."]}, "run_times": {"this_property": ["r²SCAN single point with band energies, 3 runs (5 atoms, 864 k-points): from 12 s (bands at 108 k-points) to 23 s (bands at 320 k-points) on 4 vCPUs (AMD EPYC), summing to 52 s.", "BoltzTraP2, band interpolation and Boltzmann transport, 2 runs (5 atoms, 5 bands): 8 s (108 irreducible k-points) and 8 s (264 irreducible k-points) on 4 vCPUs (AMD EPYC).", "Together these used 4.5 vCPU-minutes."]}}